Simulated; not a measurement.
{"formula": "(CH3NH3)2NaRuCl6", "space_group": "C2/m", "property": "relaxed structure and formation energy", "method": {"name": "r²SCAN+rVV10", "program": "dft", "known_error": "On molecular and organic crystals with hydrogen in our tests, none with a Hubbard U, it put 14 formation energies 0.1 eV per atom below their measured enthalpies, and made volumes 5% too small, on average. Its competing phases and elements may have used any of our builds. Put on one zero, their energies agreed within 0.13 meV per atom in nine of ten, but about one magnetic run in fifty ended in another state."}, "notes": ["A learned potential took the relaxation's first steps, and DFT finished it. No distortion of lower symmetry was looked for, except any that an order of spins or orbitals brings, so the crystal may be unstable against one.", "The hull is built from a list of measured and predicted phases of these elements, in the same method. Most of those were relaxed by a learned potential and then loosely by DFT, which in a few left the potential's cell as it was.", "In our tests the cohesive energies of 22 transition metals missed by 0.4 eV per atom on average, and a compound carries its elements' errors in proportion.", "The formation energy leaves out zero-point energy, which matters with so much hydrogen, and in our tests those of compounds rich in N–H bonds lay 0.06 to 0.19 eV per atom below their measured enthalpies.", "An organic compound can lie far above the hull and still keep, since its bonds change only over high barriers.", "A label such as H1 counts that element's sites, in the structure's order.", "Our list of phases has no other structure of this formula, so none was compared.", "Without a U, the gap in r²SCAN+rVV10 of a compound with moments on an open d shell can be several times too narrow.", "The calculation leaves out spin–orbit coupling, which is strong on Ru, and can change or remove the moments, and with them the order and any gap.", "r²SCAN+rVV10 can choose the wrong magnetic order, or give one to a crystal that really has none."], "caution": "Some of these results are doubtful; see the notes after them.", "structure": {"cell": {"a": 12.608, "b": 7.062, "c": 6.761, "beta": 90.87}, "sites": [["Na", "2a", 0, 0, 0], ["Ru", "2c", 0, 0, 0.5], ["C", "4i", 0.3193, 0, 0.8707], ["N", "4i", 0.3385, 0, 0.6534], ["H", "4i", 0.2346, 0, 0.895], ["H", "4i", 0.2695, 0, 0.5699], ["H", "8j", 0.1192, 0.3836, 0.3898], ["H", "8j", 0.1451, 0.3741, 0.0645], ["Cl", "4i", 0.1558, 0, 0.3012], ["Cl", "8j", 0.0719, 0.238, 0.7102]], "relaxed_in": "r²SCAN+rVV10", "before_relaxation": {"source": "a calculated one from the Open Quantum Materials Database", "space_group": "P-3m1", "cell": {"a": 7.227, "c": 6.808}, "sites": [["Na", "1a", 0, 0, 0], ["Ru", "1b", 0, 0, 0.5], ["C", "2d", "1/3", "2/3", 0.1227], ["N", "2d", "1/3", "2/3", 0.342], ["H", "6i", 0.2509, 0.7491, 0.0699], ["H", "6i", 0.2568, 0.7432, 0.4002], ["Cl", "6i", 0.1551, 0.8449, 0.7037]]}}, "values": {"formation_energy_eV_per_atom": -0.682, "energy_above_hull_meV_per_atom": 44, "cohesive_energy_eV_per_atom": 3.55, "band_gap_eV": 0.59, "gap_is_direct": false, "least_direct_gap_eV": 0.63, "density_g_per_cm3": 2.21, "volume_Å3_per_atom": 12.54, "magnetic_order": "ferromagnetic", "kind_of_order_is_decided_in_this_method": false, "net_moment_μB_per_formula_unit": 1.0, "dimensions_of_bonding": 1, "is_polar": false, "nearest_neighbours_Å": {"N–H": 1.02, "C–H": 1.08, "H–Cl": 2.3, "Ru–Cl": 2.37, "Na–Cl": 2.75}, "neighbours": {"Na": "6 Cl (4 at 2.75 and 2 at 2.81 Å)", "Ru": "6 Cl (4 at 2.37 and 2 at 2.40 Å) [RuCl₆ octahedron]", "C": "3 H at 1.08 Å and 1 N at 1.49 Å", "N": "3 H (2 at 1.02 and 1 at 1.03 Å) and 1 C at 1.49 Å", "H1 and H4": "1 C at 1.08 Å", "H2 and H3": "1 N at 1.02 to 1.03 Å, facing 1 Cl at 2.30 to 2.48 Å (N–H···Cl 136 to 161°)", "Cl1": "1 H at 2.30 Å (bonded to another atom), 1 Ru at 2.40 Å and 1 Na at 2.81 Å", "Cl2": "1 Ru at 2.37 Å and 1 Na at 2.75 Å"}, "shortest_distances_of_other_pairs_Å": {"Na–Ru": 3.38}, "lowest_mixture_of_other_formulas": [{"formula": "(NH4)2RuCl6", "space_group": "I4/mmm", "share_of_atoms": 0.531, "formation_energy_eV_per_atom": -0.763, "structure_is_from": "OQMD"}, {"formula": "CH4", "space_group": "I-43m", "share_of_atoms": 0.208, "formation_energy_eV_per_atom": -0.258, "structure_is_from": "the Materials Project"}, {"formula": "NH4Cl", "space_group": "P-43m", "share_of_atoms": 0.125, "formation_energy_eV_per_atom": -0.706, "structure_is_from": "the Materials Project"}, {"formula": "NaCl", "space_group": "Fm-3m", "share_of_atoms": 0.083, "formation_energy_eV_per_atom": -2.147, "structure_is_from": "the Materials Project"}, {"formula": "C", "share_of_atoms": 0.042}, {"formula": "Ru", "share_of_atoms": 0.01}], "energy_above_that_mixture_meV_per_atom": 44}, "notes_on_the_results": {"notes": ["Another state ties with parallel spins, which are shown by convention.", "The lowest orders that were compared lie within 1 meV per magnetic atom of each other, so in this method the crystal would order only below about 10 K, if at all, unless other pairs of spins couple more strongly.", "The crystal's relaxation began in space group P-3m1 with 24 atoms in the primitive cell, and didn't keep that symmetry.", "Through its 6 Cl, Na shares faces with 2 Ru. Through its 6 Cl, Ru shares faces with 2 Na. That count leaves out C and N.", "The strongest bonds, judged by their lengths, form chains and separate CH₃NH₃ groups, and the shortest contact between those is H–Cl at 2.30 Å. Between atoms other than H it is N–Cl at 3.29 Å.", "The formation energy is relative to bcc Na, hcp Ru, graphite, N₂ molecules, H₂ molecules and Cl₂ molecules.", "The magnetic order is undecided, since the lowest states are too close to rank with confidence.", "The starting structure's symmetry leaves electrons in a partly filled degenerate level, so strains that split it were tried too, and led to this state.", "The band gap is indirect, from the zone-boundary point k = (1, 0, 0) to the zone-boundary point k = (0, 0, 0.5). Both edges of the gap belong to the minority spin. The least direct gap within one spin lies at the zone-boundary point k = (1, 0, 0). Here k is in the reciprocal axes of the conventional cell."]}, "run_times": {"relaxation_and_ground_state": ["The learned potential PET-MAD, first guess at the structure, which DFT may not use (24 atoms): 18 s on 4 vCPUs (Intel Xeon).", "r²SCAN+rVV10 single point, 2 runs (24 atoms, spin-polarised): 39 s (48 k-points, light settings) and 66 s (36 k-points) on 4 vCPUs (Intel Xeon).", "r²SCAN+rVV10 single point, 3 runs (spin-polarised, light settings): from 8 s (24 atoms, 80 k-points) to 19 s (48 atoms, 36 k-points) on 16 vCPUs, summing to 42 s.", "r²SCAN+rVV10 relaxation, 2 runs (24 atoms, spin-polarised): 74 s (384 k-points, 2 steps) and 4.0 min (150 k-points, 12 steps) on 16 vCPUs (Intel Xeon).", "r²SCAN+rVV10 single point (24 atoms, 80 k-points, light settings): 12 s on 4 vCPUs (Intel Xeon).", "r²SCAN+rVV10 single point, 14 runs (spin-polarised): from 7 s (24 atoms, 48 k-points, light settings) to 46 s (48 atoms, 64 k-points) on 16 vCPUs, summing to 4.2 min.", "r²SCAN+rVV10 relaxation, 6 runs (spin-polarised): from 30 s (24 atoms, 135 k-points, 2 steps) to 96 s (24 atoms, 72 k-points, 13 steps) on 16 vCPUs (Intel Xeon), summing to 5.5 min.", "r²SCAN+rVV10 single point with band energies, 2 runs (24 atoms, 135 k-points, spin-polarised): 29 s (bands at 15 k-points) and 38 s (bands at 143 k-points) on 16 vCPUs (Intel Xeon).", "Together these used 4.6 vCPU-hours."]}}